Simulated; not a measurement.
{"formula": "Sc2MnGeC", "space_group": "P4/mmm", "property": "orbital make-up of the electronic states", "method": {"name": "r²SCAN, with Löwdin's projections of the states", "program": "our DFT code", "known_error": "In our tests on 61 crystals, our DFT code and VASP agreed within 0.05 eV on a centre and 1 point on a share nine times in ten, but another choice of orbitals often changes a share by 10 to 60% of itself, and typically moves a centre by 0.1 eV, or by 0.3 for an early metal's d and 0.7 for a metal's p."}, "notes": ["Our DFT code projects the states on free atoms' orbitals, made orthogonal by Löwdin's method, and our own script averages over energy, so counts and shares are approximate.", "A shell's centre is the mean energy of the middle 80% of its filled states, over all its element's atoms, and its marks are the means around their 10% and 90% points. Its count includes its share of the bonds, so a formally empty shell has one too.", "Energies are from the Fermi level, and states are counted down to −12 eV, or −17 for Sc 3d, Ge 4s, Ge 4p and C 2p. A shell may have gaps between its marks, so its centre is a mean and needn't be a level. Weight in a distant band can pull a mark far out, and the centre too.", "Densities of states are of both spins, and are converged to about 5%, except beside narrow peaks and in dips. Those at the Fermi level are averaged over about 0.1 eV, so beside a steep edge they take in its tail.", "The rest of the states lies in shells that aren't named, such as most elements' outer s, or in no orbital, as between the atoms. Most metals' empty p shells aren't projected on, so their neighbours' counts and shares take in part of that weight.", "The d shell of Sc is wide enough to take in part of the neighbours' states, so its weight in the filled states and at the Fermi level can be too high.", "The remaining notes are on the crystal's structure and ground state.", "r²SCAN can give a metal moments that are too large, or that the real one lacks, and can choose the wrong order."], "caution": "The crystal's structure or ground state is in some doubt; see the notes after the results.", "values": {"filled_shells": {"Sc 3d": {"electrons_per_atom": 1.8, "centre_eV": -2.71, "lower_mark_eV": null, "upper_mark_eV": -0.7}, "Mn 3d": {"electrons_per_atom": 5.5, "centre_eV": -3.18, "lower_mark_eV": -4.8, "upper_mark_eV": -1.2}, "Ge 4s": {"electrons_per_atom": 1.5, "centre_eV": -8.82, "lower_mark_eV": -9.2, "upper_mark_eV": -6.4}, "Ge 4p": {"electrons_per_atom": 3.4, "centre_eV": -2.68, "lower_mark_eV": -4.5, "upper_mark_eV": -1.0}, "C 2p": {"electrons_per_atom": 3.6, "centre_eV": -3.4, "lower_mark_eV": -5.2, "upper_mark_eV": -1.4}}, "states_at_the_fermi_level_per_eV_per_atom": 0.15, "mean_states_per_eV_per_atom_in_ranges_from_the_fermi_level": {"−1.5 to 0 eV": 0.36, "−0.3 to 0 eV": 0.16, "0 to 0.3 eV": 0.25, "0 to 1.5 eV": 0.66}, "shares_at_the_fermi_level_percent": {"Sc 3d": 60, "Mn 3d": 16, "Ge 4p": 11, "C 2p": 4, "Ge 4s": 1, "the rest": 7}, "states_at_the_fermi_level_per_eV_per_atom_of_its_element": {"Sc 3d": 0.23, "Mn 3d": 0.13, "Ge 4s": 0.008, "Ge 4p": 0.087, "C 2p": 0.029}}, "structure": {"cell": {"a": 4.488, "c": 3.974}, "sites": [["Sc", "2e", 0, 0.5, 0.5], ["Mn", "1a", 0, 0, 0], ["Ge", "1c", 0.5, 0.5, 0], ["C", "1b", 0, 0, 0.5]], "relaxed_in": "r²SCAN", "starting_structure": "a calculated one from the Alexandria database"}, "ground_state": {"method": "r²SCAN", "program": "our DFT code", "energy_above_hull_meV_per_atom": 0, "magnetic_order": "antiferromagnetic"}, "notes_on_the_results": {"notes": ["Part of Sc 3d lies far down, among the s bands, which pull its lower mark down to −7.5 eV, so that isn't given as a value.", "Within 1.5 eV of the Fermi level the density of states, per eV and atom and averaged over about 0.1 eV, is highest (1.01) at the upper end of that range. Within 1.5 eV of the Fermi level it is lowest (0.13) at −0.05 eV.", "The remaining notes are on the crystal's structure and ground state.", "In its magnetic order, a distortion strains the crystal by up to 0.3%, which is averaged out in the structure that is given."]}, "run_times": {"this_property": ["Our DFT code, r²SCAN single point with density of states (10 atoms, 288 k-points, 1,815-point k-mesh for the density of states, spin-polarised): 39 s on 16 vCPUs (AMD EPYC)."]}}